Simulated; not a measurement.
{"material": "amorphous As₃₅Ge₂₃Se₄₂", "nominal_atomic_percent": {"As": 35.0, "Ge": 23.0, "Se": 42.0}, "how_its_cells_were_made": "A learned potential (a NEP) cooled 6 melts of about 99 atoms (starting temperature 1200 K) at 0.7 K/ps, under 0.3 GPa, and another, PET-MAD, annealed them. VASP, in r²SCAN+rVV10 without spin, then relaxed each glass's atoms and volume at 0 K. The melts were cooled under a load, which was chosen to bring six trial glasses near their measured densities. So fast a quench leaves more disorder than a real glass has, and the composition may really crystallise or unmix.", "cells": 6, "density": {"method": "The volume that VASP's r²SCAN+rVV10 gave after the learned potential's quench.", "known_error": "It was about 4% under the measured density in 32 chalcogenide glasses and films.", "g_per_cm3": 4.43}, "thermal_conductivity": {"method": "Calculated by the harmonic theory of Allen and Feldman, in r²SCAN+rVV10 without spin, by our plane-wave PAW DFT code. That relaxed each cell's atoms again at its volume, to 0.003 eV/Å, and found its force constants by perturbation theory, at 300 eV and Γ. They were interpolated to 4×4×4 wavevectors, with the long-ranged forces of the Born charges. Those forces are left out in cell 3, where the filled and empty levels at that k-point, which may be a defect's, lie within 0.5 eV, and the levels there are smeared by 0.05 eV. A mode's diffusivity sums its couplings to the others by the heat flux, and we gave that sum's delta function a Gaussian's standard deviation of 0.41 to 0.46 meV, which is four spacings of the lower half of the modes. The modes have Bose–Einstein statistics, and the structure is frozen at every temperature. Anharmonicity, the long free paths of sound waves, any electrons' heat and a film's interfaces are left out.", "known_error": "It usually reads low, and it failed its check on changes. For about 35 chalcogenide glasses and films at room temperature, it gave a median of about 0.75 of the measured value, and 0.6 to 1.15 for eight in ten. Most bulk selenides read about 0.7, as did Ge₂Sb₂Te₅, the best-measured film, while one laboratory's films and two Te-rich glasses mostly read high. It followed the changes among bulk Ge–Ga–Se glasses, but among like tellurides it did worse than assuming none. Other temperatures are unchecked, and many such glasses soften or crystallise below 600 K.", "numerical_tests": "In tests on about ten chalcogenide cells, another k-point moved the value at 300 K by up to 4%, and the recommended 500 eV by about 1% at most. Leaving out the Born charges' forces lowered it by 2 to 6%. VASP's force constants, with our own sum, gave 7% more in one cell. Twice the atoms moved GeSe₂'s by −1 ± 3%.", "cautions": ["Some of these results are doubtful; see the notes after them."], "at_300_k_w_per_m_k": 0.157, "its_standard_error_over_the_cells": 0.004, "by_cell_at_300_k_w_per_m_k": {"1": 0.165, "2": 0.146, "3": 0.166, "4": 0.15, "5": 0.146, "6": 0.169}, "thermal_diffusivity_at_300_k_mm2_per_s": 0.115, "by_temperature_w_per_m_k": {"100 K": 0.14, "150 K": 0.15, "200 K": 0.154, "250 K": 0.156, "300 K": 0.157, "400 K": 0.158, "500 K": 0.159, "600 K": 0.159}, "notes_on_the_results": {"cautions": ["In cells 3 and 6, some interpolated modes away from Γ are imaginary, and are left out."]}}, "minimum_thermal_conductivity": {"method": "Cahill and Pohl's formula, for comparison, with the speeds of sound from Voigt's averages of VASP's r²SCAN+rVV10 elastic constants. For those a learned potential proposed how the ions follow a strain.", "known_error": "It reads high. For about 35 chalcogenides, the value at 300 K was a median 1.3 times the measured one, and 1.1 to 2.1 for eight in ten. Such cells' Young's moduli average about 14% under the measured ones, so the speeds are probably a little low.", "longitudinal_and_transverse_speeds_km_per_s": [2.45, 1.33], "at_300_k_w_per_m_k": 0.3, "at_high_temperature_w_per_m_k": 0.3}, "thermodynamics": {"method": "Our harmonic sums over the same r²SCAN+rVV10 modes of our DFT code, at constant volume.", "known_error": "They weren't checked against measurements. They leave out anharmonicity, expansion, the glass transition and the configurational entropy.", "heat_capacity_j_per_g_k": {"100 K": 0.219, "150 K": 0.266, "200 K": 0.29, "250 K": 0.302, "300 K": 0.309, "400 K": 0.317, "500 K": 0.321, "600 K": 0.323}, "vibrational_entropy_at_300_k_j_per_k_and_mole_of_atoms": 39.1, "zero_point_energy_mev_per_atom": 28.4}, "vibrations": {"method": "Our sums over the same harmonic r²SCAN+rVV10 modes and Allen–Feldman diffusivities of our DFT code, with the cells pooled. A participation ratio is 1 where all atoms share a mode's energy equally.", "known_error": "They weren't checked against measurements. In four cells of various glasses, VASP's wavenumbers agreed within about 5 cm⁻¹ (root mean square). So small a cell describes the lowest band poorly, and overstates a localised mode's participation ratio.", "columns": ["per cent of the modes", "their mean diffusivity in mm²/s", "per cent of the conductivity at 300 K", "their mean participation ratio at Γ", "per cent of the infrared intensity at Γ, by the Born charges of cells 1, 2, 4, 5 and 6"], "by_wavenumber_per_cm": {"0 to 20": [1.9, 0.554, 9.6, 0.35, 0.1], "20 to 40": [6.9, 0.319, 20.3, 0.44, 0.8], "40 to 60": [9.3, 0.236, 20.1, 0.45, 1.4], "60 to 80": [10.1, 0.181, 16.8, 0.45, 2.4], "80 to 100": [9.5, 0.143, 12.3, 0.47, 3.5], "100 to 120": [8.0, 0.104, 7.5, 0.42, 3.5], "120 to 140": [5.9, 0.072, 3.8, 0.35, 3.4], "140 to 160": [2.6, 0.019, 0.4, 0.13, 3.1], "160 to 180": [3.1, 0.019, 0.5, 0.11, 3.5], "180 to 200": [4.8, 0.02, 0.8, 0.14, 6.2], "200 to 220": [6.3, 0.022, 1.2, 0.15, 11.5], "220 to 240": [8.2, 0.024, 1.6, 0.16, 12.6], "240 to 260": [8.8, 0.029, 2.1, 0.18, 19.5], "260 to 280": [7.4, 0.03, 1.8, 0.18, 14.9], "280 to 300": [5.5, 0.022, 0.9, 0.12, 9.8], "300 to 320": [1.7, 0.009, 0.1, 0.05, 3.6], "320 to 340": [0.1, 0.0, 0.0, 0.02, 0.2]}}, "dielectric_response": {"method": "Perturbation theory in r²SCAN+rVV10 by our DFT code, on one shifted k-point, with the ions' part from the harmonic modes at Γ. One soft mode can dominate that part in a cell, so these are medians over cells 1, 2, 4, 5 and 6.", "known_error": "These weren't checked against measurements, and defect levels in a quenched cell's gap can inflate them. In 99 chalcogenide cells the electronic constant was a median 6% above that of a method in VASP, and the static one 9%. In cells 1, 4 and 5, the program warned that the k-points may be too few for this response.", "electronic_dielectric_constant": 8.64, "static_dielectric_constant": 12.0, "mean_born_charges_e": {"As": 0.27, "Ge": 2.13, "Se": -1.38}}, "run_times": ["r²SCAN+rVV10 relaxation, perturbation theory with a field and Allen–Feldman sums in our DFT code, 5 runs (97 to 102 atoms): 876 to 1,148 s each on 16 vCPUs (AMD EPYC).", "r²SCAN+rVV10 relaxation, perturbation theory and Allen–Feldman sums in our DFT code (102 atoms): 983 s on 16 vCPUs (AMD EPYC)."]}